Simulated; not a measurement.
{"formula": "KAg2ReBr8", "space_group": "P-1", "property": "magnetic ground state among collinear orders", "method": {"name": "r²SCAN+rVV10", "program": "dft", "known_error": "On insulators without a U in our tests, it told rightly whether a magnet has a net moment or is an antiferromagnet in 124 of 135, missed measured ordered moments by 0.4 μB on average, and gave an order to 9 of 22 that really have none. Its competing phases and elements may have used any of our builds. Put on one zero, their energies agreed within 0.13 meV per atom in nine of ten, but about one magnetic run in fifty ended in another state."}, "notes": ["The moments are spins alone, and a site's is that within a sphere whose radius is about 0.4 of its atom's shortest bond. That holds only a third to three quarters of a 4d or 5d ion's spin.", "A label such as Br1 counts that element's sites, in the structure's order.", "The values with spin–orbit coupling rest on a further run, with no atom moved and the spins started along c. All the others leave it out.", "Without a U, the gap in r²SCAN+rVV10 of a compound with moments on an open d shell can be several times too narrow.", "The magnetic orders were compared without spin–orbit coupling, which is strong on Re, and can change which is lowest."], "caution": "Some of these results are doubtful; see the notes after them.", "values": {"magnetic_order": "antiferromagnetic", "kind_of_order_is_decided_in_this_method": true, "net_moment_μB_per_formula_unit": 0.0, "site_moments_μB": {"Ag": [0.08, -0.08], "Re": [1.87, -1.87], "Br1": [0.03, -0.03], "Br2": [0.06, -0.06], "Br4": [0.09, -0.09]}, "with_spin_orbit": {"sizes_of_spin_moments_μB": {"Re": 1.82}}, "without_it_on_the_same_k_points": {"sizes_of_spin_moments_μB": {"Re": 1.87}}, "list_of_orders": [{"order": "parallel spins", "energy_meV_per_magnetic_atom": 0}, {"order": "the ground state's order (spins opposed in all of the Re–Re pairs at 6.45 Å, none at 6.72 Å and all at 8.24 Å)", "energy_meV_per_magnetic_atom": 3.6}, {"order": "spins opposed in all of the Re–Re pairs at 6.45 Å, all at 6.72 Å and none at 8.24 Å", "energy_meV_per_magnetic_atom": 4.8}, {"order": "spins opposed in none of the Re–Re pairs at 6.45 Å, all at 6.72 Å and all at 8.24 Å", "energy_meV_per_magnetic_atom": 10.6}]}, "structure": {"cell": {"a": 6.735, "b": 6.456, "c": 8.197, "alpha": 75.45, "beta": 85.51, "gamma": 83.62}, "sites": [["K", "1a", 0, 0, 0], ["Ag", "2i", 0.4795, 0.5014, 0.7627], ["Re", "1g", 0, 0.5, 0.5], ["Br", "2i", 0.0334, 0.5546, 0.7886], ["Br", "2i", 0.1657, 0.8343, 0.3729], ["Br", "2i", 0.3357, 0.2792, 0.5262], ["Br", "2i", 0.5018, 0.7887, 0.9443]], "relaxed_in": "r²SCAN+rVV10", "starting_structure": "a calculated one from the Alexandria database"}, "ground_state": {"method": "r²SCAN+rVV10", "program": "dft", "energy_above_hull_meV_per_atom": 45}, "notes_on_the_results": {"notes": ["By their coarse meshes of k-points, the list's energies can be several meV off.", "The crystal's relaxation moved far from the starting structure.", "Spins are opposed in all of the Re–Re pairs at 6.46 Å and in none at 6.74 Å. The spins form alternating (011) layers, 5.6 Å apart. With its spins parallel, the net moment is 2.03 μB per formula unit, which counts the spin outside the spheres too.", "This is the lowest state found from 18 collinear starts. The list's distances and energies, per Re, are from rougher runs with fewer k-points, on the structure relaxed from parallel spins. With the two compared states relaxed and with the full k-points, this state lies 9.3 meV per Re below parallel spins. The list leaves out further states, from +16.9 up.", "This order ends lower than in the list, after a relaxation that strains the crystal by up to 1.2% and shifts atoms by up to 0.11 Å."]}}